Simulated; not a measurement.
{"formula": "Mg2C3", "space_group": "Pnnm", "property": "point defect", "of": {"defect": "C vacancy", "site": ["C", "4g", 0.207, 0.8827, 0]}, "method": {"name": "HSE06 supercell at one k-point, with the atoms held where r²SCAN left them after a search in PBEsol, and corrected for its size", "program": "VASP 6.6.1, with our DFT code for the band gap and the permittivities, and pydefect 0.10.1 for the correction", "known_error": "This sort of defect wasn't checked systematically, but donors' levels deeper than 0.1 eV were 0.3 eV from measured ones on average, and anion vacancies' 0.5 eV."}, "notes": ["The remaining notes are on the crystal's structure and ground state.", "The gap in r²SCAN is typically 20 to 30% too narrow, by our tests."], "caution": "Some of these results are doubtful; see the notes after them.", "structure": {"cell": {"a": 5.264, "b": 6.401, "c": 3.718}, "sites": [["Mg", "4g", 0.3917, 0.2089, 0], ["C", "2a", 0, 0, 0], ["C", "4g", 0.207, 0.8827, 0]], "relaxed_in": "r²SCAN", "starting_structure": "a calculated one from the Materials Project"}, "values": {"host_band_gap_eV": 2.42, "stable_charges": [2, 1, 0], "transition_levels": [{"charges": "+2/+1", "above_valence_band_eV": 0.84, "below_conduction_band_eV": 1.58}, {"charges": "+1/0", "above_valence_band_eV": 1.05, "below_conduction_band_eV": 1.37}]}, "ground_state": {"method": "r²SCAN", "program": "our DFT code", "energy_above_hull_meV_per_atom": 59, "magnetic_order": "none"}, "notes_on_the_results": {"notes": ["Charges from +2 to −2 were calculated, in a supercell of 80 atoms whose images lie 10.5 Å apart. There, at one mean-value k-point, away from Γ, VASP relaxed ten defect structures with PBEsol, and then, with r²SCAN, the best at each charge that the defect held. A relaxation stops, often at its first step in the second functional, once it is predicted to gain under 4 meV more in the first or 8 meV in the second, and that gain is counted. One that runs out of steps may have up to 50 meV left. The size correction (after Kumagai and Oba) uses a static permittivity of 6.7 to 14.2 by axis. Of two sites it is on the one that is lowest at a charge of 0, by 0.60 eV in PBEsol. Its other charges were started only there, and on another site its levels may differ.", "VASP then ran HSE06 on five of the defect's structures and on the perfect cell, with the atoms held. Those are the states that were stable in r²SCAN or might become so, and the hybrid hasn't tested any other charge. The valence-band top is the perfect cell's highest level, moved by r²SCAN's step from its k-point to the true top, and the gap of 2.4 eV is HSE06's by our DFT code.", "As the Fermi level rises through the gap, the defect's charge goes from +2 to +1, then 0. (+2/+1) lies 0.84 eV above the valence-band top and 1.58 eV below the conduction-band bottom. (+1/0) lies 1.05 eV above the valence-band top and 1.37 eV below the conduction-band bottom. No negative state was found to be stable in the gap (though the crossing (0/−1) lies only 0.11 eV inside the conduction band).", "Counting from the valence-band top, the study from r²SCAN's energies, in the same gap, has (+2/+1) at 0.88 eV; (+1/0) at 1.16 eV.", "At a charge of 0, its nearest C (at first 1.32 Å away) moves about 0.55 Å outwards. At a charge of +1, with one unpaired electron and 61% of the atoms' spin on two C and three Mg, its nearest C (at first 1.32 Å away) moves about 0.35 Å outwards. At a charge of +2, its nearest C (at first 1.32 Å away) moves about 0.25 Å inwards.", "At a charge of 0, HSE06 leaves a force of 0.8 eV/Å, net of any in the perfect cell, on an atom, so that state might gain up to some tenths of an eV by relaxing.", "The charge +1 is stable by only 0.11 eV, which is within this method's error, so it may not be stable at all. HSE06 often makes so wide a gap too narrow, by a few tenths of an eV or, in the widest, by over 2 eV, so levels may lie further from one edge or both than is given, and one just inside the true gap may be missed."]}, "run_times": {"this_property": ["Our DFT code, r²SCAN single point (10 atoms, 72 k-points): 3 s on 4 vCPUs (AMD EPYC 9R45).", "Our DFT code, HSE06 single point with band energies (10 atoms, 90 k-points, bands at 3 k-points): 19 s on 16 vCPUs (AMD EPYC).", "Our DFT code, r²SCAN single point with band energies (10 atoms, 192 k-points, bands at 4 k-points): 8 s on 4 vCPUs (Intel Xeon Platinum 8259CL).", "Our DFT code, r²SCAN DFPT Γ-point phonons, permittivity and Born charges with their ground state (10 atoms, 120 k-points, further k-points of its own for the field's response): 36 s on 4 vCPUs (AMD EPYC).", "pydefect, finite-size charge corrections, 16 runs: 2 to 3 s each on 4 vCPUs, summing to 34 s.", "Its runs, timed or not, include those on the perfect crystal, and the semilocal search for the defect's structures."]}}